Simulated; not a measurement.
{"formula": "ReIr3", "space_group": "P6_3/mmc", "property": "Mössbauer parameters", "of": {"nucleus": "193Ir"}, "method": {"name": "r²SCAN", "program": "dft", "known_error": "These runs use's own PAW data, which differ from the ground state's."}, "notes": ["Spin–orbit coupling is left out, which can move the gradients at and beside Re and Ir. In our tests it moved some heavy elements' by next to nothing, and Bi's in Bi₂Se₃ by over half.", "The line was fitted to shifts from −2.26 to +0.26 mm/s, so one outside that range may be further off."], "structure": {"cell": {"a": 5.49, "c": 4.367}, "sites": [["Re", "2c", "1/3", "2/3", 0.25], ["Ir", "6h", 0.8327, 0.6654, 0.25]], "relaxed_in": "r²SCAN", "starting_structure": "a calculated one from the Materials Project"}, "values": {"sites": {"Ir": {"isomer_shift_mm_per_s": 0.29, "quadrupole_splitting_mm_per_s": 0.34, "Vzz_1e21_V_per_m2": 2.14, "asymmetry": 0.35, "Vzz_axis": "at right angles to c"}}}, "ground_state": {"method": "r²SCAN", "program": "dft", "energy_above_hull_meV_per_atom": 53, "magnetic_order": "none"}, "notes_on_the_results": {"notes": ["The parameters are for atoms at rest. Velocities are for the γ ray of 73 keV. The splitting has the sign of eQVzz, for the ground level's tabulated quadrupole moment Q of +751 mb (Stone, IAEA, INDC(NDS)-0833, 2021).", "By Löwdin's projections in the DFT code, Ir's d orbitals hold 7.85 electrons, and dxy + dx²−y² − (dxz + dyz)/2 − dz² is −0.03, with z along the axis of Vzz. These counts move charge from anions to cations, so they compare only between sites with like neighbours, and to about 0.03 electron. A positive imbalance makes Vzz more positive, but uneven p orbitals, which aren't counted, often outweigh it.", "The isomer shift is against Ir metal, from the density at the nucleus by a straight line that is fitted to the measured shifts of 7 sites. So few sites make the known error itself unsure, and five of them are complex ions, which we calculated in salts of our own choice."]}, "run_times": {"this_property": ["r²SCAN single point with electric field gradients (8 atoms, 4,275 k-points): 83 s on 4 vCPUs (Intel Xeon).", "r²SCAN single point with electric field gradients on a coarser k-mesh as a check (8 atoms, 2,160 k-points): 46 s on 4 vCPUs (Intel Xeon).", "r²SCAN single point (8 atoms, 891 k-points): 13 s on 4 vCPUs (Intel Xeon).", "Together these used 9.5 vCPU-minutes."]}}